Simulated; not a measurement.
{"formula": "SrPd2Al9", "space_group": "I4_1/amd", "property": "surface energy and work function", "of": {"face": "(1 0 1)", "termination": "half a plane of Pd, with 2 Al at 0.37 Å beneath it as cut"}, "method": {"name": "r²SCAN on a slab", "program": "dft", "known_error": "In our r²SCAN tests, work functions were 0.2 eV too low on average and up to 0.7 (37 faces of 16 crystals), and five elements' mean surface energies within 21% of measurement; compounds' are untested."}, "notes": ["The surface stress is rough: in our test on one face of a metal, it went from 0.8 to 1.9 N/m with the mesh and the thickness.", "The cut leaves half of one plane on each side, and a face that ends in a whole plane can have very different values.", "The cut breaks 22.9 Al–Al (2.74 to 2.90 Å), 20.0 Sr–Al (3.38 to 3.59 Å), 7.2 Pd–Al (2.62 to 2.84 Å) and 4.3 Sr–Pd (3.81 Å) bonds per nm², for the two new faces together.", "The slab is bare and stoichiometric. A learned potential (PET-OMat) chose its cut and starting positions, from which r²SCAN relaxed it. A reconstruction may have been missed, and no other thickness was tried."], "values": {"surface_energy_J_per_m2": 0.9, "work_function_eV": 3.89, "tensile_surface_stress_averaged_over_directions_N_per_m": 1.3, "outer_atoms_move_out_from_slab_middle_A": {"Pd": -0.32}}, "structure": {"origin_choice": 2, "cell": {"a": 10.784, "c": 7.174}, "sites": [["Sr", "4a", 0, 0.75, 0.125], ["Pd", "8d", 0, 0, 0.5], ["Al", "4b", 0, 0.25, 0.375], ["Al", "32i", 0.1228, 0.0478, 0.1847]], "relaxed_in": "r²SCAN", "starting_structure": "a calculated one from the Alexandria database", "slab": {"atoms": 96, "thickness_A": 11.9, "surface_cell": {"a": 8.43, "b": 16.85, "gamma": 100.4}}}, "ground_state": {"method": "r²SCAN", "program": "dft", "energy_above_hull_meV_per_atom": 22, "magnetic_order": "none"}, "notes_on_the_results": {"notes": ["Another cut of this face gives 0.84 J/m², as the mean of its two sides.", "Another cut of this face gives 0.87 J/m², as the mean of its two sides."]}, "run_times": {"this_property": ["The learned potential PET-OMat, first guess at the structure, which DFT may not use (24 atoms): 7 s on 4 vCPUs (Intel Xeon).", "The learned potential PET-OMat, screening and relaxations of candidate slabs, 5 runs: from 63 s (at most 112 atoms, 1 face) to 4.2 min (at most 112 atoms, 10 faces) on 16 vCPUs (Intel Xeon), summing to 11 min.", "r²SCAN relaxation in a fixed cell, 7 runs (cell with vacuum): from 47 s (48 atoms, 25 k-points, 6 steps) to 4.1 min (96 atoms, 15 k-points, 5 steps) on 16 vCPUs, summing to 14 min.", "r²SCAN single point, 12 runs: from 21 s (24 atoms, 539 k-points) to 4.0 min (96 atoms, 28 k-points, cell with vacuum) on 16 vCPUs, summing to 21 min.", "Together these used 12 vCPU-hours.", "These runs were for 7 cuts of its faces together."]}}